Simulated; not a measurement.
{"formula": "Pd3Au3Ga2", "space_group": "P-62m", "property": "electric field gradients and quadrupole couplings", "method": {"name": "r²SCAN", "program": "our DFT code", "known_error": "These runs use's own PAW data, which differ from the ground state's."}, "notes": ["The gradients are for atoms at rest. Vzz is the tensor's principal value of largest size. A coupling is the size of eQVzz/h, for the isotope's tabulated quadrupole moment Q (Stone, IAEA, INDC(NDS)-0833, 2021).", "Spin–orbit coupling is left out, which can move the gradients at and beside Au. In our tests it moved some heavy elements' by next to nothing, and Bi's in Bi₂Se₃ by over half."], "caution": "Some of these results are doubtful; see the notes after them.", "structure": {"cell": {"a": 7.032, "c": 2.955}, "sites": [["Pd", "3f", 0.4015, 0, 0], ["Au", "3g", 0.7641, 0, 0.5], ["Ga", "2d", "1/3", "2/3", 0.5]], "relaxed_in": "r²SCAN", "starting_structure": "a calculated one from the Alexandria database"}, "values": {"sites": {"Pd": {"Vzz_1e21_V_per_m2": 7.75, "asymmetry": 0.02, "isotope": "105Pd", "quadrupole_coupling_size_MHz": 124, "highest_NQR_line_MHz": 37.1}, "Au": {"Vzz_1e21_V_per_m2": -7.81, "asymmetry": 0.3, "Vzz_axis": "at right angles to c", "isotope": "197Au", "quadrupole_coupling_size_MHz": 103, "highest_NQR_line_MHz": 52.4}, "Ga": {"Vzz_1e21_V_per_m2": 4.47, "asymmetry": 0.0, "isotope": "69Ga", "quadrupole_coupling_size_MHz": 18.5, "highest_NQR_line_MHz": 9.23}}}, "ground_state": {"method": "r²SCAN", "program": "our DFT code", "energy_above_hull_meV_per_atom": 37, "magnetic_order": "none"}, "notes_on_the_results": {"notes": ["By Löwdin's projections in our DFT code, Au's d orbitals hold 9.72 electrons, and dxy + dx²−y² − (dxz + dyz)/2 − dz² is +0.03, with z along the axis of Vzz. These counts move charge from anions to cations, so they compare only between sites with like neighbours, and to about 0.03 electron. A positive imbalance makes Vzz more positive, but uneven p orbitals, which aren't counted, often outweigh it.", "The gradient at Pd is what is left of large parts that cancel. In our repeats of gradients over 0.3 × 10²¹ V/m² that passed our other checks, our DFT code's and VASP's sizes differed by over a quarter at 3 of 36 sites of Pd.", "The gradient at Au is less sure than the known error says. Those of linear gold(I) were 11 to 38% too small, and those of square-planar gold(III) up to 1.9 mm/s off, most of all where the measured one is near zero.", "At Pd and Ga, a coarser mesh of k-points may change the gradient by up to a quarter, or by 0.04 × 10²¹ V/m² where it is small."]}, "run_times": {"this_property": ["Our DFT code, r²SCAN single point with electric field gradients (8 atoms, 4,032 k-points): 50 s on 4 vCPUs (Intel Xeon).", "Our DFT code, r²SCAN single point with electric field gradients on a coarser k-mesh as a check (8 atoms, 1,701 k-points): 31 s on 4 vCPUs (Intel Xeon).", "Our DFT code, r²SCAN single point (8 atoms, 833 k-points): 34 s on 4 vCPUs (AMD EPYC).", "Together these used 7.7 vCPU-minutes."]}}